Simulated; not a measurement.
{"title": "The residual resistivity of HfN (rock salt) with H on sites of N, 2.9 for each 100 of all its sites, which is 6% of its N sites", "composition, at.%": {"Hf": 50.0, "N": 47.1, "H": 2.9}, "the perfect crystal": "HfN (rock salt), Fm-3m (225)", "series": ["The residual resistivity of HfN (rock salt) with H on sites of N", "The residual resistivity of HfN (rock salt) with defects, about 3 for each 100 of all the crystal's sites", "The residual resistivity of nitrides with H on sites of N, about 3 for each 100 of all the crystal's sites"], "method": "The Kubo–Greenwood formula, summed by our own script on the levels and velocities of plane-wave PAW DFT in VASP 6.6.1, in r²SCAN, PBEsol and LDA, all on structures that PBEsol relaxed at 520 eV on 2×2×2 k-points. Each method has one self-consistent run on each cell, on 8 other inequivalent k-points, at 400 eV, with a Gaussian smearing of 0.1 eV and the PBE PAW datasets H, N and Hf_pv. The runs have no spin, and no moments were tried. A periodic cell conducts perfectly by itself, so each one's conductivity, as a mean over directions, was summed with an added scattering rate η of 0.1 to 0.5 eV (a Lorentzian's half width), and fitted to 1/(ρ + aη) + cη. The result is the cells' mean ρ, and the extrapolation is our own. The atoms are at rest, so it leaves out phonons, as well as grain boundaries, surfaces, spin–orbit coupling and localisation beyond the cell.", "structures found by": "Three supercells of different shapes each had 104 Hf and 104 N sites. In each, 6 random N atoms were replaced by H. Each cell was shaken and relaxed on the learned potential PET-MAD, and PBEsol then relaxed its atoms and its cell. The disorder is frozen in, and wasn't annealed. We didn't calculate whether the crystal would hold so much, or would hold it in this form, so a real film may instead have other defects, clusters or a second phase.", "our tests": "We compared about 680 of our results with about 3 defects for each 100 sites, in PBEsol, with the dilute limit by another method and program, which they needn't match exactly. In hosts with ample carriers, about 530 defects with no spin gave a median of 0.99 times that limit, with four fifths between 0.78 and 1.22 times, and all between 0.3 and 2.5. Another 70 weak scatterers, whose limit is under 5 µΩ·cm, gave 0.8 to 2.3 times, and 34 that were run with spin 0.2 to 1.9. In semimetals and other hosts with few carriers, 46 gave 0.1 to 3.3 times. That leaves out the cases that we call unresolved and ten whose guests lay in another place, and no larger amount was compared. The functionals share these errors, so their spread is no bound on them.", "lab check": "This method narrowly passed its lab check on crystals. r²SCAN (or PBEsol, for three with moments) was off by a factor of 1.32 on average, where our limit for passing is 1.35, against the measured residual resistivities of 21 crystals with 2 to 26% of vacancies or solutes. It gave 0.6 to 1.3 times the measured value, but 3.5 times for one nitride whose perfect crystal is unstable. It put in the right order all ten pairs that differ only in amount, and whose measured values differ by over 20%. None had interstitials or exchanged atoms, and none was of NiAl, TiN, Ru, Mo, Rh or Ir.", "results": {"r²SCAN": {"the residual resistivity, in µΩ·cm": 29.1, "the same from each cell alone, µΩ·cm": [34.3, 24.6, 28.3], "the same from η of 0.2 to 0.6 eV, µΩ·cm": 31.3, "the same for the perfect crystal, which should give zero, µΩ·cm": 0.1, "states at the Fermi level, per eV and atom": 0.3, "the perfect crystal's states there": 0.28}, "PBEsol": {"the residual resistivity, in µΩ·cm": 29.1, "the same from each cell alone, µΩ·cm": [35.4, 24.0, 27.8], "the same from η of 0.2 to 0.6 eV, µΩ·cm": 31.4, "the same for the perfect crystal, which should give zero, µΩ·cm": 0.1, "states at the Fermi level, per eV and atom": 0.31, "the perfect crystal's states there": 0.29}, "LDA": {"the residual resistivity, in µΩ·cm": 29.0, "the same from each cell alone, µΩ·cm": [35.7, 23.9, 27.5], "the same from η of 0.2 to 0.6 eV, µΩ·cm": 31.3, "the same for the perfect crystal, which should give zero, µΩ·cm": 0.1, "states at the Fermi level, per eV and atom": 0.31, "the perfect crystal's states there": 0.29}}, "the methods' range, as % of their mean": 0, "the resistivity over the number of defects for each 100 of all the sites, µΩ·cm": {"r²SCAN": 10, "PBEsol": 10, "LDA": 10}, "each element's rough share of the states at the Fermi level within the atoms' spheres, in r²SCAN, %": {"Hf": 83, "N": 16, "H": 0}, "the relaxed cells, in PBEsol": {"density, g/cm³": 14.1, "the perfect crystal's density, g/cm³": 14.1, "swelling over the perfect crystal with as many sites, % by volume (unsure by 0.5 points or more)": 0.0, "the largest principal strain of any cell against the perfect crystal, at equal volumes, % (unsure by up to 2 points)": 0.2, "rms move of the atoms from their sites, Å": 0.02, "shortest and typical distance from an atom of the first element to the nearest of the second, Å": {"H–H": [3.2, 4.74], "H–N": [3.14, 3.17], "H–Hf": [2.19, 2.24], "N–N": [3.13, 3.15], "N–Hf": [2.19, 2.23], "Hf–Hf": [3.12, 3.15]}}, "the first cell": {"vectors, Å": [[6.735, -8.981, 6.737], [-11.222, -6.727, 0.008], [4.5, -6.731, -11.232]], "atoms, Å": [["H", 0.0, -15.68, -4.49], ["H", -2.23, -11.21, -6.73], ["H", 2.24, -13.45, 0.0], ["H", 2.25, -4.48, -4.49], ["H", 4.49, -6.72, 0.0], ["H", 2.27, -17.96, -4.49], ["N", -2.25, -17.96, -4.48], ["N", -2.23, -8.96, -8.98], ["N", 6.73, -15.72, -2.23], ["N", 8.99, -13.46, -2.24], ["N", 0.0, -17.96, -2.21], ["N", 2.25, -11.22, -6.74], ["N", 4.5, -8.97, -6.73], ["N", -4.49, -13.47, -6.73], ["N", 2.27, -13.46, -4.49], ["N", 4.5, -11.22, -4.49], ["N", -4.48, -15.71, -4.48], ["N", 2.27, -15.71, -2.23], ["N", 4.5, -13.47, -2.26], ["N", 6.74, -11.22, -2.24], ["N", -2.25, -15.71, -2.23], ["N", -4.49, -8.96, -6.74], ["N", 4.51, -15.72, 0.0], ["N", 6.73, -13.47, -0.01], ["N", -2.24, -17.94, -0.01], ["N", 0.02, -8.96, -6.74], ["N", 2.25, -6.75, -6.75], ["N", -6.71, -11.22, -6.74], ["N", -2.25, -13.46, -4.48], ["N", 0.02, -11.21, -4.47], ["N", 2.25, -8.98, -4.49], ["N", 4.52, -6.75, -4.49], ["N", -4.5, -11.21, -4.47], ["N", -0.01, -13.46, -2.25], ["N", 2.25, -11.21, -2.26], ["N", 4.49, -8.99, -2.27], ["N", -4.46, -13.46, -2.26], ["N", -0.01, -15.73, 0.0], ["N", 4.51, -11.21, 0.0], ["N", -4.46, -15.73, 0.01], ["N", -4.48, -6.75, -4.48], ["N", 4.51, -13.47, 2.26], ["N", 6.72, -11.2, 2.25], ["N", -2.24, -15.71, 2.24], ["N", -2.25, -8.96, -4.48], ["N", -0.01, -6.76, -4.49], ["N", -6.71, -8.95, -4.49], ["N", -2.24, -11.22, -2.25], ["N", 0.01, -8.98, -2.25], ["N", 2.23, -6.74, -2.25], ["N", -6.72, -11.21, -2.24], ["N", -2.24, -13.47, 0.0], ["N", -0.01, -11.2, 0.0], ["N", 2.24, -8.99, 0.0], ["N", -4.47, -11.2, 0.01], ["N", -0.01, -13.47, 2.27], ["N", 2.26, -11.2, 2.26], ["N", 4.49, -9.0, 2.26], ["N", -4.47, -13.47, 2.27], ["N", -6.73, -6.73, -2.24], ["N", 2.24, -13.46, 4.5], ["N", 4.5, -11.23, 4.49], ["N", -4.48, -15.71, 4.49], ["N", -4.49, -8.98, -2.25], ["N", -2.23, -6.73, -2.25], ["N", -0.01, -4.49, -2.23], ["N", -8.97, -8.96, -2.22], ["N", -2.24, -8.97, 0.01], ["N", 0.0, -6.73, 0.0], ["N", 2.24, -4.48, 0.0], ["N", -6.73, -8.97, 0.01], ["N", -2.24, -11.22, 2.26], ["N", 0.01, -8.98, 2.25], ["N", 2.24, -6.74, 2.26], ["N", -6.74, -11.2, 2.27], ["N", -2.24, -13.48, 4.49], ["N", 0.01, -11.22, 4.48], ["N", 2.24, -8.98, 4.48], ["N", 4.5, -6.73, 4.49], ["N", 0.0, -17.96, -6.77], ["N", -6.72, -4.5, 0.0], ["N", 6.75, -17.95, -4.49], ["N", 8.98, -15.71, -4.49], ["N", 0.0, -20.21, -4.49], ["N", -4.48, -6.74, 0.01], ["N", -2.25, -4.49, 0.0], ["N", 0.0, -2.24, 0.0], ["N", -8.98, -6.73, 0.01], ["N", -4.49, -8.97, 2.26], ["N", -2.25, -6.73, 2.26], ["N", 0.01, -4.49, 2.24], ["N", -4.48, -15.7, -8.99], ["N", 2.27, -15.69, -6.76], ["N", 4.49, -13.47, -6.73], ["N", 6.75, -11.21, -6.75], ["N", -2.24, -15.71, -6.74], ["N", 4.51, -15.7, -4.49], ["N", 6.75, -13.47, -4.49], ["N", -2.24, -13.47, -8.99], ["N", 0.02, -11.21, -8.99], ["N", 2.25, -8.98, -8.98], ["N", 4.51, -6.73, -8.97], ["N", -4.49, -11.22, -8.98], ["N", 0.03, -13.47, -6.75], ["Hf", 6.75, -13.46, -6.74], ["Hf", 2.26, -20.21, -4.48], ["Hf", 4.52, -17.96, -4.48], ["Hf", 6.75, -15.71, -4.49], ["Hf", 9.0, -13.47, -4.5], ["Hf", 0.0, -13.45, -8.97], ["Hf", 2.25, -11.22, -8.99], ["Hf", 4.49, -8.98, -8.98], ["Hf", -2.22, -17.95, -6.72], ["Hf", 0.02, -15.71, -6.74], ["Hf", 2.23, -13.48, -6.73], ["Hf", 4.51, -11.22, -6.74], ["Hf", -0.02, -17.98, -4.48], ["Hf", 2.28, -15.68, -4.49], ["Hf", 4.49, -13.47, -4.48], ["Hf", 6.75, -11.22, -4.5], ["Hf", 0.02, -20.19, -2.25], ["Hf", 2.25, -17.95, -2.22], ["Hf", 4.48, -15.72, -2.25], ["Hf", 6.74, -13.47, -2.24], ["Hf", -4.47, -13.44, -8.97], ["Hf", -2.24, -11.21, -9.01], ["Hf", 0.0, -8.98, -8.98], ["Hf", 2.26, -6.73, -8.98], ["Hf", -4.47, -15.7, -6.73], ["Hf", -2.22, -13.49, -6.73], ["Hf", 0.02, -11.23, -6.74], ["Hf", 2.25, -8.97, -6.74], ["Hf", 4.49, -6.73, -6.74], ["Hf", -2.24, -15.7, -4.49], ["Hf", 0.0, -13.43, -4.49], ["Hf", 2.25, -11.23, -4.49], ["Hf", 4.49, -8.97, -4.49], ["Hf", -2.22, -17.94, -2.25], ["Hf", 0.03, -15.7, -2.23], ["Hf", 2.24, -13.47, -2.28], ["Hf", 4.49, -11.23, -2.23], ["Hf", 0.0, -17.96, 0.0], ["Hf", 2.24, -15.73, 0.0], ["Hf", 4.53, -13.47, 0.0], ["Hf", 6.74, -11.23, 0.01], ["Hf", -4.5, -11.23, -6.74], ["Hf", -2.23, -8.96, -6.74], ["Hf", 0.02, -6.72, -6.72], ["Hf", 2.25, -4.49, -6.74], ["Hf", -4.47, -13.45, -4.49], ["Hf", -2.23, -11.23, -4.48], ["Hf", 0.0, -8.97, -4.5], ["Hf", 2.25, -6.75, -4.49], ["Hf", -4.49, -15.69, -2.22], ["Hf", -2.22, -13.47, -2.25], ["Hf", 0.02, -11.24, -2.24], ["Hf", 2.26, -8.96, -2.23], ["Hf", 4.49, -6.73, -2.28], ["Hf", -2.24, -15.71, 0.0], ["Hf", 0.01, -13.46, 0.0], ["Hf", 2.25, -11.21, 0.0], ["Hf", 4.49, -9.0, 0.0], ["Hf", -2.24, -17.94, 2.26], ["Hf", 0.02, -15.7, 2.25], ["Hf", 2.24, -13.47, 2.26], ["Hf", 4.5, -11.23, 2.23], ["Hf", -6.71, -11.22, -4.47], ["Hf", -4.48, -8.98, -4.49], ["Hf", -2.24, -6.72, -4.5], ["Hf", -0.01, -4.49, -4.49], ["Hf", -4.5, -11.23, -2.23], ["Hf", -2.24, -8.97, -2.24], ["Hf", 0.02, -6.72, -2.26], ["Hf", 2.26, -4.5, -2.22], ["Hf", -4.49, -13.46, 0.0], ["Hf", -2.24, -11.22, 0.0], ["Hf", 0.01, -8.98, 0.0], ["Hf", 2.23, -6.72, -0.01], ["Hf", -4.5, -15.7, 2.24], ["Hf", -2.24, -13.45, 2.25], ["Hf", 0.02, -11.23, 2.24], ["Hf", 2.26, -8.97, 2.23], ["Hf", 4.49, -6.73, 2.25], ["Hf", -2.24, -15.71, 4.49], ["Hf", 0.0, -13.45, 4.49], ["Hf", 2.24, -11.23, 4.49], ["Hf", 4.5, -8.98, 4.49], ["Hf", -6.74, -8.99, -2.25], ["Hf", -4.48, -6.73, -2.25], ["Hf", -2.24, -4.49, -2.25], ["Hf", 0.02, -2.26, -2.26], ["Hf", -6.73, -11.21, 0.0], ["Hf", -4.49, -8.99, -0.01], ["Hf", -2.25, -6.73, 0.0], ["Hf", 0.01, -4.49, 0.0], ["Hf", -4.5, -11.24, 2.24], ["Hf", -2.25, -8.98, 2.25], ["Hf", 0.01, -6.73, 2.25], ["Hf", 2.25, -4.51, 2.25], ["Hf", -4.48, -13.45, 4.51], ["Hf", -2.25, -11.21, 4.5], ["Hf", -0.01, -8.99, 4.5], ["Hf", -8.98, -8.99, 0.0], ["Hf", -6.73, -6.71, 0.01], ["Hf", -4.49, -4.48, 0.02], ["Hf", -2.24, -2.25, 0.01], ["Hf", 11.23, -15.71, -4.49], ["Hf", -6.73, -8.97, 2.26]]}, "run_times": ["relaxations with the learned potential PET-MAD, and not DFT, 4 runs (208 atoms): 17 to 41 s each on 4 vCPUs (AMD EPYC, Intel Xeon).", "PBEsol relaxation, in VASP, 4 runs (208 atoms): 1,002 to 2,841 s each on 32 vCPUs (AMD EPYC, Intel Xeon).", "r²SCAN single point with optical matrix elements, in VASP, 6 runs (208 atoms): 1,180 to 4,645 s each on 32 vCPUs (AMD EPYC, Intel Xeon).", "PBEsol single point with optical matrix elements, in VASP, 6 runs (208 atoms): 1,220 to 2,438 s each on 32 vCPUs (AMD EPYC, Intel Xeon).", "LDA single point with optical matrix elements, in VASP, 6 runs (208 atoms): 1,172 to 2,278 s each on 32 vCPUs (AMD EPYC)."]}